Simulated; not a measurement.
{"formula": "LaPd2Au3", "space_group": "Imm2", "property": "optical response and colour of a metal", "method": {"name": "r²SCAN", "program": "dft", "known_error": "In our tests on 21 metals, its reflectance near 633 nm missed the measured one by 4 percentage points in the median, but by 19 to 28 in copper, TiN and AuAl₂, and in an earlier test by 38 in VN."}, "notes": ["The spectrum is that of independent particles, without local fields or spin–orbit coupling. The free electrons' damping isn't calculated, but taken as 0.1 eV. The transitions between bands are smeared by 0.1 eV, and their lifetimes, which would smooth peaks and dips, are left out.", "A reflectance is a flat surface's at normal incidence, and the colour is that of its mirror reflection in daylight. They and ε are means over polarisations. The film is free-standing and has that mean ε, and the sunlight is AM1.5G. The sphere is far smaller than the wavelength, and a value for a range is a mean over photon energy.", "r²SCAN puts the filled d bands of Au too high, so any transitions from them begin too low, in a true metal by some tenths of an eV. r²SCAN misplaces the f levels of La, so the transitions from or to them are unreliable.", "The lowest plasmon is taken as the first energy at which ε₁ rises through zero with an ε₂ under 2, or under 5 if that zero is sharp. The strongest peak of energy loss can lie far higher. Over 8 eV ε₁ often grazes zero, so the plasmon can be many eV wide, and another zero could have counted. Its energy hasn't been tested against measurement."], "structure": {"cell": {"a": 5.442, "b": 5.542, "c": 7.691}, "sites": [["La", "2a", 0, 0, 0], ["Pd", "4d", 0, 0.2493, 0.3712], ["Au", "2b", 0, 0.5, 0.7461], ["Au", "4c", 0.2491, 0, 0.6196]], "relaxed_in": "r²SCAN", "starting_structure": "a guess, made by putting other elements into another crystal's structure, and relaxing or resizing it with learned potentials"}, "values": {"unscreened_plasma_energy_of_free_electrons_eV": 2.77, "least_unscreened_plasma_energy_over_polarisations_eV": 2.38, "polarisation_of_plasmon_and_onset": "along a", "lowest_plasmon_eV": 9.61, "interband_onset_eV": null, "reflectance_percent": {"450 nm": 54, "550 nm": 57, "633 nm": 58, "650 nm": 57}, "permittivity_at_633_nm": {"ε1": 0.62, "ε2": 27}, "interband_ε2": {"0.5 eV": 22, "0.75 eV": 25, "1 eV": 26, "1.25 eV": 33, "1.5 eV": 35, "2 eV": 26, "3 eV": 12, "5 eV": 8.8}, "colour_CIELAB": {"L*": 80, "a*": 0, "b*": 2, "C*": 2}, "sunlight_absorbed_by_an_opaque_piece_percent": 44, "daylight_through_a_10_nm_film_percent": 20, "width_of_hyperbolic_range_eV": 0.0, "absorption_of_a_small_sphere_in_water_um2_per_um3": {"400 to 700 nm": 15, "700 to 1350 nm": 3.4}, "mean_interband_ε2_from_800_to_2500_nm": 28}, "ground_state": {"method": "r²SCAN", "program": "dft", "energy_above_hull_meV_per_atom": 0, "magnetic_order": "none"}, "notes_on_the_results": {"notes": ["The free electrons' plasma energy is 2.77 eV (3.1 along a, 2.4 along b and 2.7 along c). The plasmon is given for light polarised along a, where the crystal conducts best. That polarisation's ε₁ first rises through zero at 0.45 eV, but with an ε₂ of 32 that is too damped to count as a plasmon. The lowest zero that is sharp, or has little loss, is the plasmon at 9.61 eV.", "Up to 8 eV, the mean ε₂ of the transitions between bands has a local peak of 34 at 1.4 eV. For light polarised along a, the ε₂ of the transitions between bands is already over 1 at 0.3 eV, the lowest energy that is looked at, so no onset is given. A clear window, in which it stays under 1 just above the plasmon, is looked for only where the plasmon lies under 5 eV.", "At 633 nm, by axis, ε is −1.7 + 32i along a, 0.90 + 22i along b and 2.6 + 26i along c. Depending on the polarisation, it reflects 62% along a, 55% along b and 56% along c, a contrast of 7 points.", "The absorption of a small sphere of it in water has no strong, clear peak between 0.5 and 5 eV, but rises to 53 μm² per μm³ by 5 eV. The sphere's plasmon needs ε₁ near −3.5 and a small ε₂.", "From 3.47 eV to 3.93 eV, ε₁ is negative for one polarisation and positive for another, and that is the widest of several such stretches. But to count as hyperbolic it has to be larger in size than ε₂ in both, and no such range is 0.05 eV wide. Within that stretch it comes nearest at 3.60 eV, where ε is 0.06 + 8.4i along a, 0.77 + 9.4i along b and −0.70 + 8.3i along c."]}, "run_times": {"this_property": ["r²SCAN single point with independent-particle optics (6 atoms, 8×8×8 k-mesh, 110 bands, k·p interpolation between the k-points): 2.1 min on 4 vCPUs (AMD EPYC)."]}}